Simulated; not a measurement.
{"formula": "Mn2Rh3Ir3", "space_group": "Pmmm", "property": "orbital make-up of the electronic states", "method": {"name": "r²SCAN, with Löwdin's projections of the states", "program": "our DFT code", "known_error": "In our tests on 61 crystals, our DFT code and VASP agreed within 0.05 eV on a centre and 1 point on a share nine times in ten, but another choice of orbitals often changes a share by 10 to 60% of itself, and typically moves a centre by 0.1 eV, or by 0.3 for an early metal's d and 0.7 for a metal's p."}, "notes": ["Our DFT code projects the states on free atoms' orbitals, made orthogonal by Löwdin's method, and our own script averages over energy, so counts and shares are approximate.", "A shell's centre is the mean energy of the middle 80% of its filled states, over all its element's atoms, and its marks are the means around their 10% and 90% points. Its count includes its share of the bonds, so a formally empty shell has one too.", "Energies are from the Fermi level, and states are counted down to −12 eV. A shell may have gaps between its marks, so its centre is a mean and needn't be a level. Weight in a distant band can pull a mark far out, and the centre too.", "Densities of states are of both spins, and are converged to about 5%, except beside narrow peaks and in dips. Those at the Fermi level are averaged over about 0.1 eV, so beside a steep edge they take in its tail.", "The rest of the states lies in shells that aren't named, such as most elements' outer s, or in no orbital, as between the atoms. Most metals' empty p shells aren't projected on, so their neighbours' counts and shares take in part of that weight.", "These states are calculated without spin–orbit coupling, which would split Ir 5d.", "The remaining notes are on the crystal's structure and ground state.", "r²SCAN can give a metal moments that are too large, or that the real one lacks, and can choose the wrong order."], "structure": {"cell": {"a": 3.798, "b": 3.823, "c": 7.605}, "sites": [["Mn", "2q", 0, 0, 0.2499], ["Rh", "1e", 0, 0.5, 0], ["Rh", "2t", 0.5, 0.5, 0.2498], ["Ir", "1b", 0.5, 0, 0], ["Ir", "1d", 0.5, 0, 0.5], ["Ir", "1g", 0, 0.5, 0.5]], "relaxed_in": "r²SCAN", "starting_structure": "a calculated one from the Alexandria database"}, "values": {"filled_shells": {"Mn 3d": {"electrons_per_atom": 5.5, "centre_eV": -2.78, "lower_mark_eV": -5.2, "upper_mark_eV": -0.7}, "Rh 4d": {"electrons_per_atom": 8.2, "centre_eV": -2.94, "lower_mark_eV": -5.5, "upper_mark_eV": -0.6}, "Ir 5d": {"electrons_per_atom": 7.9, "centre_eV": -3.31, "lower_mark_eV": -5.7, "upper_mark_eV": -0.7}}, "states_at_the_fermi_level_per_eV_per_atom": 0.94, "mean_states_per_eV_per_atom_in_ranges_from_the_fermi_level": {"−1.5 to 0 eV": 1.29, "−0.3 to 0 eV": 1.12, "0 to 0.3 eV": 0.83, "0 to 1.5 eV": 0.75}, "shares_at_the_fermi_level_percent": {"Rh 4d": 39, "Ir 5d": 38, "Mn 3d": 14, "the rest": 9}, "states_at_the_fermi_level_per_eV_per_atom_of_its_element": {"Mn 3d": 0.52, "Rh 4d": 0.96, "Ir 5d": 0.96}}, "ground_state": {"method": "r²SCAN", "program": "our DFT code", "energy_above_hull_meV_per_atom": 20, "magnetic_order": "antiferromagnetic"}, "notes_on_the_results": {"notes": ["Within 1.5 eV of the Fermi level the density of states, per eV and atom and averaged over about 0.1 eV, is highest (1.57) at −1.15 eV. Within 1.5 eV of the Fermi level it is lowest (0.51) at the upper end of that range."]}, "run_times": {"this_property": ["Our DFT code, r²SCAN single point with density of states (16 atoms, 225 k-points, 1,377-point k-mesh for the density of states, spin-polarised): 70 s on 16 vCPUs (AMD EPYC)."]}}